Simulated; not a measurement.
{"formula": "C10H9BrRu", "space_group": "P2_1/m", "property": "refractive index and optical absorption", "method": {"name": "r²SCAN+rVV10 by independent particles, moved to HSE06's gap, without excitons, local fields, phonons or spin–orbit coupling", "program": "dft", "known_error": "In our tests on three crystals of molecules or rare-gas atoms the refractive index was 6 to 9% too high, partly because their relaxed cells are denser than the measured ones."}, "notes": ["If this gap lies between the filled and the empty d levels of Ru, excitations within that shell can absorb light far below it.", "The onsets rest on HSE06's gap, which is too narrow in such crystals, and leave out excitons, which lower a real edge and so take back much of that error, or reverse it. In our two tests, that gap lay 0.3 and 0.4 eV above the measured edge of absorption.", "Coordinates of k are in the reciprocal axes of the conventional cell.", "The remaining notes are on the crystal's structure and ground state.", "In a crystal of molecules, the gap in r²SCAN+rVV10 was typically 35 to 45% narrower than by G₀W₀ in our tests."], "structure": {"cell": {"a": 6.997, "b": 8.861, "c": 7.26, "beta": 108.83}, "sites": [["Ru", "2e", 0.2311, 0.25, 0.4922], ["C", "2e", 0.3544, 0.25, 0.8036], ["C", "2e", 0.471, 0.25, 0.3623], ["C", "4f", 0.0307, 0.1693, 0.6491], ["C", "4f", 0.1485, 0.1694, 0.1912], ["C", "4f", 0.2321, 0.1183, 0.7456], ["C", "4f", 0.348, 0.1195, 0.297], ["H", "2e", 0.6296, 0.25, 0.4462], ["H", "4f", 0.021, 0.0972, 0.1223], ["H", "4f", 0.0977, 0.596, 0.412], ["H", "4f", 0.283, 0.003, 0.7746], ["H", "4f", 0.3977, 0.0037, 0.3219], ["Br", "2e", 0.6323, 0.25, 0.9511]], "relaxed_in": "r²SCAN+rVV10", "starting_structure": "a measured one from the Crystallography Open Database"}, "values": {"refractive_index_at_long_wavelengths": 1.89, "electronic_permittivity": 3.56, "refractive_index_at_589_nm": 1.92, "refractive_index_at_589_nm_by_polarisation": {"along b": 1.8, "nearly perpendicular to the bc plane": 1.88, "at 5° from c": 2.08}, "birefringence_at_long_wavelengths": 0.24, "birefringence_at_589_nm": 0.28, "abbe_number": 33, "onset_of_direct_absorption_at_1_per_μm_eV": 5.14, "onset_above_band_gap_eV": 0.02, "onset_of_direct_absorption_at_10_per_μm_eV": 5.35, "direct_absorption_at_589_nm_per_μm": 0, "efficiency_of_an_ideal_solar_cell_0.5_μm_thick_by_direct_absorption_percent": 0.0}, "ground_state": {"method": "r²SCAN+rVV10", "program": "dft", "energy_above_hull_meV_per_atom": 219, "magnetic_order": "none"}, "notes_on_the_results": {"notes": ["Every transition is moved up by 1.23 eV, which makes the least direct gap 5.13 eV, as in HSE06. That is also its band gap, to within 0.02 eV.", "The transition across r²SCAN+rVV10's least direct gap, at a point near k = (0.5, 0.39, −0.5), is weak: its Kane energy 2|p|²/m is 0.02 eV, as a mean over polarisations. Several states lie at each end, and the Kane energy is summed over those at one end. The first transition at that point whose mean Kane energy is 1 eV or more lies 1.06 eV higher.", "Some polarisation reaches 1 per μm at 5.13 eV, and at 5.28 eV all of them do, a spread of 0.15 eV. The first polarisation lies nearly perpendicular to the ab plane and the last along b, 90° apart.", "Up to 12 eV, the mean ε₂, smoothed by 0.1 eV, has 6 peaks, of which the lowest in energy and the most prominent are 0.81 at 5.4 eV, 7.5 at 6.7 eV, 5.4 at 8.5 eV and 4.8 at 9.9 eV."]}, "run_times": {"this_property": ["HSE06 single point with band energies (42 atoms, 20 k-points, bands at 11 k-points): 35 s on 16 vCPUs (AMD EPYC).", "r²SCAN+rVV10 single point with independent-particle optics (42 atoms, 40 k-points, 185 bands, k·p interpolation between the k-points): 68 s on 16 vCPUs (Intel Xeon).", "r²SCAN+rVV10 single point with independent-particle optics (42 atoms, 40 k-points, 1 k-point for the optics, 74 empty bands): 33 s on 16 vCPUs (Intel Xeon).", "Together these used 36 vCPU-minutes."]}}